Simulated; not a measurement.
{"formula": "ScTa5C5", "space_group": "C2/m", "property": "Bader charges", "method": {"name": "r²SCAN, with Bader's analysis of the density", "program": "our DFT code", "known_error": "In our tests on over 100 crystals, our DFT code's and VASP's mean charges of an element differed by 0.01 e in the median, and by about 0.3 e at most, in perchlorates, where our DFT code's match a calculation with all the electrons."}, "notes": ["Sites are numbered by element in the order of the structure's list, and are given only where an element's atoms differ by 0.05 e or more.", "A Bader charge is not an oxidation state: in a salt it's usually smaller, and in an alloy it also counts how the atoms share the space.", "Our own script averages the atoms' charges, and gives any maximum of the density on a bond between two like atoms of a non-metal or metalloid to those atoms.", "Electrons between the atoms, as in an electride, count as an atom's unless the density has a maximum there.", "The values leave out spin–orbit coupling."], "values": {"mean_charges_e": {"Sc": 1.7, "Ta": 1.65, "C": -1.99}, "charges_of_unlike_sites_e": {"Ta1": 1.27, "Ta2": 1.72, "Ta3": 1.78, "C1": -1.99, "C2": -2.02, "C3": -1.96}, "mean_basin_volumes_Å3": {"Sc": 8.3, "Ta": 12.9, "C": 12.0}}, "structure": {"cell": {"a": 9.923, "b": 4.494, "c": 6.274, "beta": 108.54}, "sites": [["Sc", "2a", 0, 0, 0], ["Ta", "2c", 0, 0, 0.5], ["Ta", "4i", 0.3304, 0, 0.1608], ["Ta", "4i", 0.331, 0, 0.6696], ["C", "2b", 0, 0.5, 0], ["C", "4i", 0.1684, 0, 0.3389], ["C", "4i", 0.1718, 0, 0.8318]], "relaxed_in": "r²SCAN", "starting_structure": "a calculated one from the Alexandria database"}, "ground_state": {"method": "r²SCAN", "program": "our DFT code", "energy_above_hull_meV_per_atom": 28, "magnetic_order": "none"}, "run_times": {"this_property": ["Our DFT code, r²SCAN single point with Bader charges (11 atoms, 784 k-points): 18 s on 16 vCPUs (AMD EPYC)."]}}